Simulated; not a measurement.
{"material": "amorphous Zr₀.₆Al₀.₄O₁.₈ on 4H-SiC", "family": "amorphous insulators on GaN and silicon carbide", "design": {"channel": "4H-SiC", "host": "Zr", "guest": "Al", "share": 0.4, "nitrogen": 0}, "what": "one periodic stack of amorphous Zr₀.₆Al₀.₄O₁.₈ and 4H-SiC(0001), with two interfaces", "formula": "Al14Zr21C120H24O75Si120", "method": "Quenched from the melt with the learned potential PET-MAD, and partly relaxed in r²SCAN with the channel's inner planes held. The barriers use this stack's line-up, HSE06 edges for the channel, and dielectric-dependent PBE0 edges for the vibrating glass. The channel is two mirrored halves, whose backs are capped with hydrogen and face each other across a gap.", "check_against_measurements": {"summary": "Barriers for holes were compared with 18 photoemission values from three groups, mostly of simple oxides on GaN. A change of insulator within one group's values was 0.63 eV off, against 1.03 eV for predicting no change, but among the metal oxides alone it was hardly better than predicting no change. Barriers for electrons failed the same check (1.6 eV off, no better than no change), and oxynitrides, the interface's own dipole and the other properties are unchecked.", "properties": {"barrier for holes": {"bar": "missed, with an error in a change of 0.63 eV, where 0.5 was allowed and predicting no change gives 1.03", "least_change_taken_as_resolved": "0.65 eV"}}, "failed": {"barrier for electrons": "an error in a change of 1.63 eV, against a bar of 0.50 and 1.60 for predicting no change"}}, "known_limit": "Against 12 measured cases on GaN and SiC, ten of this method's conduction edges were within about 0.8 eV, as often high as low. MgO's was about 3 eV too low, and that of an oxide of Al and Ti 1.5 eV too high. So a change in the barrier for electrons between insulators was no better than predicting none.", "caveats": ["By our own rule, a cell is partly crystallised if its cations' strongest Bragg peak is over half a perfect crystal's. Glassy ones have 0.15 to 0.4 of it, and some lie between.", "The hybrid's gaps of these glasses can miss those of real films by about 2 eV either way. Silica's is 9.9 eV against a measured 8.9 (Afanas'ev and Stesmans, 2000), and MgO's barriers on GaN are 2.3 eV for holes and 0.1 for electrons, against a measured 1.2 and 2.8 (Supardan and colleagues, 2019)."], "quench_ps": 13.8, "partly_crystallised": false, "strongest_bragg_peak_of_the_cations": 0.295, "barriers_ev": {"electrons": 0.472, "holes": 2.469}, "r2scan_gap_at_one_k_point_ev": 2.823, "largest_force_left_ev_angstrom": 0.101, "structure_from_learned_potential": {"lattice_angstrom": [[9.228, 5.328, 0.0], [-9.228, 5.328, 0.0], [0.0, 0.0, 43.392]], "sites_fractional": [["Si", 0.9934, 0.5011, 0.6334], ["Si", 0.1643, 0.8389, 0.6336], ["Si", 0.9982, 0.0027, 0.632], ["Si", 0.1647, 0.3396, 0.6314], ["Si", 0.3309, 0.6718, 0.6327], ["Si", 0.3345, 0.1735, 0.631], ["Si", 0.4968, 0.5037, 0.6323], ["Si", 0.663, 0.836, 0.632], ["Si", 0.4985, 0.0036, 0.633], ["Si", 0.6641, 0.3345, 0.6312], ["Si", 0.8249, 0.6655, 0.6298], ["Si", 0.8323, 0.1681, 0.631], ["C", 0.1623, 0.6691, 0.6191], ["C", 0.3324, 0.0034, 0.6178], ["C", 0.1653, 0.171, 0.6173], ["C", 0.3322, 0.5048, 0.6176], ["C", 0.4977, 0.8375, 0.6177], ["C", 0.4999, 0.3389, 0.6172], ["C", 0.6607, 0.6692, 0.6165], ["C", 0.831, 0.0005, 0.6174], ["C", 0.6642, 0.1676, 0.6174], ["C", 0.8302, 0.5006, 0.6168], ["C", 0.9965, 0.8341, 0.6177], ["C", 0.9977, 0.3373, 0.6171], ["Si", 0.1656, 0.667, 0.5746], ["Si", 0.3332, 0.0002, 0.574], ["Si", 0.1663, 0.1675, 0.5737], ["Si", 0.3334, 0.501, 0.5739], ["Si", 0.4996, 0.8342, 0.574], ["Si", 0.5001, 0.3347, 0.5736], ["Si", 0.6651, 0.667, 0.5734], ["Si", 0.8329, 0.9997, 0.5738], ["Si", 0.6659, 0.1664, 0.5737], ["Si", 0.8332, 0.4999, 0.5735], ["Si", 0.9997, 0.8335, 0.5739], ["Si", 0.9997, 0.3344, 0.5737], ["C", 0.1667, 0.5, 0.5591], ["C", 0.3333, 0.8333, 0.5591], ["C", 0.1667, 1.0, 0.5591], ["C", 0.3333, 0.3333, 0.5591], ["C", 0.5, 0.6667, 0.5591], ["C", 0.5, 0.1667, 0.5591], ["C", 0.6667, 0.5, 0.5591], ["C", 0.8333, 0.8333, 0.5591], ["C", 0.6667, 1.0, 0.5591], ["C", 0.8333, 0.3333, 0.5591], ["C", 0.0, 0.6667, 0.5591], ["C", 0.0, 0.1667, 0.5591], ["Si", 0.1667, 0.5, 0.5155], ["Si", 0.3333, 0.8333, 0.5155], ["Si", 0.1667, 1.0, 0.5155], ["Si", 0.3333, 0.3333, 0.5155], ["Si", 0.5, 0.6667, 0.5155], ["Si", 0.5, 0.1667, 0.5155], ["Si", 0.6667, 0.5, 0.5155], ["Si", 0.8333, 0.8333, 0.5155], ["Si", 0.6667, 1.0, 0.5155], ["Si", 0.8333, 0.3333, 0.5155], ["Si", 0.0, 0.6667, 0.5155], ["Si", 0.0, 0.1667, 0.5155], ["C", 0.1667, 0.6667, 0.501], ["C", 0.3333, 0.0, 0.501], ["C", 0.1667, 0.1667, 0.501], ["C", 0.3333, 0.5, 0.501], ["C", 0.5, 0.8333, 0.501], ["C", 0.5, 0.3333, 0.501], ["C", 0.6667, 0.6667, 0.501], ["C", 0.8333, 0.0, 0.501], ["C", 0.6667, 0.1667, 0.501], ["C", 0.8333, 0.5, 0.501], ["C", 0.0, 0.8333, 0.501], ["C", 0.0, 0.3333, 0.501], ["Si", 0.1667, 0.6667, 0.4575], ["Si", 0.3333, 0.0, 0.4575], ["Si", 0.1667, 0.1667, 0.4575], ["Si", 0.3333, 0.5, 0.4575], ["Si", 0.5, 0.8333, 0.4575], ["Si", 0.5, 0.3333, 0.4575], ["Si", 0.6667, 0.6667, 0.4575], ["Si", 0.8333, 0.0, 0.4575], ["Si", 0.6667, 0.1667, 0.4575], ["Si", 0.8333, 0.5, 0.4575], ["Si", 0.0, 0.8333, 0.4575], ["Si", 0.0, 0.3333, 0.4575], ["C", 1.0, 0.5, 0.4431], ["C", 0.1667, 0.8333, 0.4431], ["C", 0.0, 0.0, 0.4431], ["C", 0.1667, 0.3333, 0.4431], ["C", 0.3333, 0.6667, 0.4431], ["C", 0.3333, 0.1667, 0.4431], ["C", 0.5, 0.5, 0.4431], ["C", 0.6667, 0.8333, 0.4431], ["C", 0.5, 1.0, 0.4431], ["C", 0.6667, 0.3333, 0.4431], ["C", 0.8333, 0.6667, 0.4431], ["C", 0.8333, 0.1667, 0.4431], ["Si", 1.0, 0.5, 0.3994], ["Si", 0.1667, 0.8333, 0.3994], ["Si", 0.0, 0.0, 0.3994], ["Si", 0.1667, 0.3333, 0.3994], ["Si", 0.3333, 0.6667, 0.3994], ["Si", 0.3333, 0.1667, 0.3994], ["Si", 0.5, 0.5, 0.3994], ["Si", 0.6667, 0.8333, 0.3994], ["Si", 0.5, 1.0, 0.3994], ["Si", 0.6667, 0.3333, 0.3994], ["Si", 0.8333, 0.6667, 0.3994], ["Si", 0.8333, 0.1667, 0.3994], ["C", 0.1667, 0.6667, 0.3849], ["C", 0.3333, 0.0, 0.3849], ["C", 0.1667, 0.1667, 0.3849], ["C", 0.3333, 0.5, 0.3849], ["C", 0.5, 0.8333, 0.3849], ["C", 0.5, 0.3333, 0.3849], ["C", 0.6667, 0.6667, 0.3849], ["C", 0.8333, 0.0, 0.3849], ["C", 0.6667, 0.1667, 0.3849], ["C", 0.8333, 0.5, 0.3849], ["C", 0.0, 0.8333, 0.3849], ["C", 0.0, 0.3333, 0.3849], ["H", 0.1667, 0.6667, 0.3603], ["H", 0.3333, 0.0, 0.3603], ["H", 0.1667, 0.1667, 0.3603], ["H", 0.3333, 0.5, 0.3603], ["H", 0.5, 0.8333, 0.3603], ["H", 0.5, 0.3333, 0.3603], ["H", 0.6667, 0.6667, 0.3603], ["H", 0.8333, 0.0, 0.3603], ["H", 0.6667, 0.1667, 0.3603], ["H", 0.8333, 0.5, 0.3603], ["H", 0.0, 0.8333, 0.3603], ["H", 0.0, 0.3333, 0.3603], ["Si", 0.0039, 0.4964, 0.999], ["Si", 0.1672, 0.83, 0.9992], ["Si", 0.003, 0.0013, 0.9989], ["Si", 0.1688, 0.3321, 0.9994], ["Si", 0.3329, 0.6633, 0.9992], ["Si", 0.3335, 0.1643, 0.001], ["Si", 0.5034, 0.4972, 0.0008], ["Si", 0.6638, 0.8258, 0.9995], ["Si", 0.5048, 0.9955, 0.9991], ["Si", 0.6664, 0.3254, 0.0003], ["Si", 0.837, 0.6689, 0.0005], ["Si", 0.8332, 0.1648, 0.9989], ["C", 0.1679, 0.6643, 0.014], ["C", 0.3359, 0.9968, 0.0132], ["C", 0.1671, 0.1658, 0.0144], ["C", 0.3362, 0.4986, 0.0138], ["C", 0.4994, 0.8283, 0.0142], ["C", 0.502, 0.3312, 0.0149], ["C", 0.6688, 0.6638, 0.0148], ["C", 0.8325, 0.9959, 0.0127], ["C", 0.6671, 0.1622, 0.0152], ["C", 0.8352, 0.4984, 0.0125], ["C", 0.0023, 0.8339, 0.0146], ["C", 0.0015, 0.3303, 0.0142], ["Si", 0.167, 0.6663, 0.0577], ["Si", 0.334, 0.9993, 0.0575], ["Si", 0.1662, 0.1665, 0.0579], ["Si", 0.3337, 0.4999, 0.0578], ["Si", 0.4998, 0.8326, 0.0578], ["Si", 0.5004, 0.333, 0.0582], ["Si", 0.6671, 0.6664, 0.0583], ["Si", 0.833, 0.9993, 0.0572], ["Si", 0.6666, 0.1656, 0.0581], ["Si", 0.8339, 0.4998, 0.0574], ["Si", 0.0004, 0.8337, 0.058], ["Si", 0.0002, 0.3327, 0.0576], ["C", 0.1667, 0.5, 0.0724], ["C", 0.3333, 0.8333, 0.0724], ["C", 0.1667, 1.0, 0.0724], ["C", 0.3333, 0.3333, 0.0724], ["C", 0.5, 0.6667, 0.0724], ["C", 0.5, 0.1667, 0.0724], ["C", 0.6667, 0.5, 0.0724], ["C", 0.8333, 0.8333, 0.0724], ["C", 0.6667, 1.0, 0.0724], ["C", 0.8333, 0.3333, 0.0724], ["C", 0.0, 0.6667, 0.0724], ["C", 0.0, 0.1667, 0.0724], ["Si", 0.1667, 0.5, 0.1161], ["Si", 0.3333, 0.8333, 0.1161], ["Si", 0.1667, 1.0, 0.1161], ["Si", 0.3333, 0.3333, 0.1161], ["Si", 0.5, 0.6667, 0.1161], ["Si", 0.5, 0.1667, 0.1161], ["Si", 0.6667, 0.5, 0.1161], ["Si", 0.8333, 0.8333, 0.1161], ["Si", 0.6667, 1.0, 0.1161], ["Si", 0.8333, 0.3333, 0.1161], ["Si", 0.0, 0.6667, 0.1161], ["Si", 0.0, 0.1667, 0.1161], ["C", 0.1667, 0.6667, 0.1306], ["C", 0.3333, 0.0, 0.1306], ["C", 0.1667, 0.1667, 0.1306], ["C", 0.3333, 0.5, 0.1306], ["C", 0.5, 0.8333, 0.1306], ["C", 0.5, 0.3333, 0.1306], ["C", 0.6667, 0.6667, 0.1306], ["C", 0.8333, 0.0, 0.1306], ["C", 0.6667, 0.1667, 0.1306], ["C", 0.8333, 0.5, 0.1306], ["C", 0.0, 0.8333, 0.1306], ["C", 0.0, 0.3333, 0.1306], ["Si", 0.1667, 0.6667, 0.1741], ["Si", 0.3333, 0.0, 0.1741], ["Si", 0.1667, 0.1667, 0.1741], ["Si", 0.3333, 0.5, 0.1741], ["Si", 0.5, 0.8333, 0.1741], ["Si", 0.5, 0.3333, 0.1741], ["Si", 0.6667, 0.6667, 0.1741], ["Si", 0.8333, 0.0, 0.1741], ["Si", 0.6667, 0.1667, 0.1741], ["Si", 0.8333, 0.5, 0.1741], ["Si", 0.0, 0.8333, 0.1741], ["Si", 0.0, 0.3333, 0.1741], ["C", 1.0, 0.5, 0.1885], ["C", 0.1667, 0.8333, 0.1885], ["C", 0.0, 0.0, 0.1885], ["C", 0.1667, 0.3333, 0.1885], ["C", 0.3333, 0.6667, 0.1885], ["C", 0.3333, 0.1667, 0.1885], ["C", 0.5, 0.5, 0.1885], ["C", 0.6667, 0.8333, 0.1885], ["C", 0.5, 1.0, 0.1885], ["C", 0.6667, 0.3333, 0.1885], ["C", 0.8333, 0.6667, 0.1885], ["C", 0.8333, 0.1667, 0.1885], ["Si", 1.0, 0.5, 0.2321], ["Si", 0.1667, 0.8333, 0.2321], ["Si", 0.0, 0.0, 0.2321], ["Si", 0.1667, 0.3333, 0.2321], ["Si", 0.3333, 0.6667, 0.2321], ["Si", 0.3333, 0.1667, 0.2321], ["Si", 0.5, 0.5, 0.2321], ["Si", 0.6667, 0.8333, 0.2321], ["Si", 0.5, 1.0, 0.2321], ["Si", 0.6667, 0.3333, 0.2321], ["Si", 0.8333, 0.6667, 0.2321], ["Si", 0.8333, 0.1667, 0.2321], ["C", 0.1667, 0.6667, 0.2466], ["C", 0.3333, 0.0, 0.2466], ["C", 0.1667, 0.1667, 0.2466], ["C", 0.3333, 0.5, 0.2466], ["C", 0.5, 0.8333, 0.2466], ["C", 0.5, 0.3333, 0.2466], ["C", 0.6667, 0.6667, 0.2466], ["C", 0.8333, 0.0, 0.2466], ["C", 0.6667, 0.1667, 0.2466], ["C", 0.8333, 0.5, 0.2466], ["C", 0.0, 0.8333, 0.2466], ["C", 0.0, 0.3333, 0.2466], ["H", 0.1667, 0.6667, 0.2713], ["H", 0.3333, 0.0, 0.2713], ["H", 0.1667, 0.1667, 0.2713], ["H", 0.3333, 0.5, 0.2713], ["H", 0.5, 0.8333, 0.2713], ["H", 0.5, 0.3333, 0.2713], ["H", 0.6667, 0.6667, 0.2713], ["H", 0.8333, 0.0, 0.2713], ["H", 0.6667, 0.1667, 0.2713], ["H", 0.8333, 0.5, 0.2713], ["H", 0.0, 0.8333, 0.2713], ["H", 0.0, 0.3333, 0.2713], ["O", 0.3884, 0.4226, 0.7527], ["Al", 0.7474, 0.0475, 0.759], ["O", 0.5325, 0.1682, 0.9158], ["O", 0.652, 0.2996, 0.9628], ["O", 0.3027, 0.3544, 0.8231], ["O", 0.3378, 0.6868, 0.6703], ["Zr", 0.7174, 0.3061, 0.8131], ["O", 0.7334, 0.179, 0.7836], ["O", 0.9133, 0.1739, 0.7361], ["O", 0.6469, 0.9979, 0.9084], ["Al", 0.1324, 0.1761, 0.8176], ["O", 0.7901, 0.644, 0.6668], ["O", 0.4957, 0.5133, 0.6713], ["Zr", 0.4054, 0.2899, 0.8557], ["O", 0.3693, 0.0691, 0.8562], ["O", 0.1771, 0.3464, 0.9615], ["O", 0.8855, 0.3687, 0.8508], ["O", 0.6425, 0.7465, 0.8374], ["O", 0.5047, 0.0074, 0.6718], ["Zr", 0.2754, 0.9647, 0.763], ["Zr", 0.9732, 0.3063, 0.6997], ["O", 0.167, 0.485, 0.7232], ["Zr", 0.0995, 0.0993, 0.8982], ["Zr", 0.516, 0.0441, 0.8802], ["Al", 0.0397, 0.1168, 0.7475], ["O", 0.8404, 0.1698, 0.6683], ["O", 0.618, 0.3187, 0.8583], ["Al", 0.0111, 0.8433, 0.9456], ["O", 0.0072, 0.8772, 0.9062], ["O", 0.798, 0.2731, 0.9056], ["O", 0.3426, 0.1845, 0.6687], ["O", 0.6607, 0.0903, 0.8425], ["O", 0.6539, 0.8258, 0.6702], ["Zr", 0.4937, 0.8042, 0.9288], ["O", 0.5743, 0.3463, 0.7933], ["O", 0.1619, 0.1225, 0.8552], ["O", 0.6096, 0.3891, 0.726], ["O", 0.3296, 0.6598, 0.9607], ["Al", 0.6494, 0.6798, 0.6911], ["O", 0.3377, 0.1782, 0.9637], ["O", 0.926, 0.5098, 0.8051], ["O", 0.1661, 0.3601, 0.6691], ["O", 0.5267, 0.9874, 0.9613], ["O", 0.8554, 0.6341, 0.8589], ["Al", 0.2597, 0.9599, 0.8269], ["Al", 0.5395, 0.9412, 0.8169], ["O", 0.9703, 0.4903, 0.6715], ["Zr", 0.7844, 0.7792, 0.8707], ["O", 0.013, 0.9978, 0.961], ["Al", 0.5631, 0.4439, 0.7612], ["Zr", 0.5883, 0.1844, 0.7065], ["O", 0.3258, 0.2459, 0.9014], ["O", 0.3252, 0.6143, 0.9017], ["O", 0.1354, 0.7896, 0.8425], ["O", 0.6602, 0.3297, 0.6691], ["Zr", 0.4852, 0.3095, 0.9346], ["O", 0.094, 0.9633, 0.7402], ["Zr", 0.1811, 0.0367, 0.6948], ["Al", 0.9642, 0.6823, 0.8225], ["O", 0.0189, 0.4937, 0.9616], ["Zr", 0.1408, 0.4652, 0.9314], ["O", 0.3975, 0.9642, 0.8008], ["Al", 0.6723, 0.6443, 0.9404], ["Al", 0.6146, 0.7269, 0.7959], ["O", 0.1317, 0.2273, 0.7789], ["Zr", 0.3197, 0.4405, 0.7073], ["Zr", 0.809, 0.5166, 0.7019], ["O", 0.0361, 0.5636, 0.9009], ["O", 0.6124, 0.0148, 0.7279], ["O", 0.6504, 0.734, 0.907], ["O", 0.7747, 0.6885, 0.7194], ["O", 0.4246, 0.605, 0.8005], ["O", 0.3577, 0.87, 0.9048], ["O", 0.1694, 0.8647, 0.6711], ["O", 0.6405, 0.7887, 0.9619], ["O", 0.4879, 0.493, 0.8682], ["Zr", 0.8955, 0.7783, 0.7601], ["O", 0.8895, 0.9987, 0.8734], ["O", 0.4999, 0.6669, 0.7167], ["Zr", 0.8044, 0.4529, 0.8874], ["O", 0.0123, 0.0092, 0.6694], ["O", 0.6837, 0.5016, 0.9164], ["O", 0.1086, 0.7725, 0.78], ["O", 0.0515, 0.2647, 0.9015], ["Zr", 0.1233, 0.6101, 0.7558], ["Zr", 0.8711, 0.1832, 0.8716], ["O", 0.8231, 0.1689, 0.962], ["O", 0.9545, 0.6095, 0.7363], ["O", 0.3015, 0.7931, 0.7384], ["O", 0.379, 0.085, 0.7255], ["O", 0.8405, 0.6942, 0.9612], ["O", 0.6713, 0.6288, 0.7734], ["O", 0.2105, 0.0543, 0.8012], ["O", 0.1448, 0.4784, 0.7873], ["O", 0.8642, 0.9536, 0.7602], ["O", 0.1903, 0.5481, 0.8471], ["Al", 0.6787, 0.1558, 0.9393], ["O", 0.4363, 0.8212, 0.8493], ["Zr", 0.209, 0.7073, 0.8777], ["Zr", 0.4074, 0.6004, 0.8474], ["Zr", 0.4592, 0.8245, 0.7045], ["O", 0.8036, 0.3237, 0.7167], ["O", 0.148, 0.8232, 0.9619], ["O", 0.5233, 0.4986, 0.962], ["O", 0.1692, 0.2179, 0.7163], ["Al", 0.2804, 0.4203, 0.7848], ["Al", 0.04, 0.4259, 0.8231], ["O", 0.0068, 0.24, 0.8316], ["O", 0.6229, 0.8945, 0.7874], ["O", 0.8967, 0.7867, 0.807]]}, "structure_after_r2scan": {"lattice_angstrom": [[9.228, 5.328, 0.0], [-9.228, 5.328, 0.0], [0.0, 0.0, 43.392]], "sites_fractional": [["Si", 0.995, 0.5011, 0.6332], ["Si", 0.1657, 0.8386, 0.6333], ["Si", 0.9998, 0.0026, 0.632], ["Si", 0.1661, 0.3392, 0.6312], ["Si", 0.3322, 0.6712, 0.6326], ["Si", 0.3354, 0.173, 0.6306], ["Si", 0.4983, 0.5032, 0.6318], ["Si", 0.6648, 0.8359, 0.6318], ["Si", 0.5001, 0.0032, 0.6327], ["Si", 0.6654, 0.3343, 0.631], ["Si", 0.8265, 0.6655, 0.6296], ["Si", 0.8332, 0.1679, 0.6311], ["C", 0.1639, 0.6691, 0.6191], ["C", 0.3338, 0.0033, 0.6177], ["C", 0.1663, 0.1709, 0.6172], ["C", 0.3332, 0.5044, 0.6175], ["C", 0.499, 0.837, 0.6177], ["C", 0.5011, 0.3385, 0.617], ["C", 0.6624, 0.6692, 0.6164], ["C", 0.8325, 0.0009, 0.6176], ["C", 0.6657, 0.1677, 0.6174], ["C", 0.8315, 0.5008, 0.6167], ["C", 0.9975, 0.8339, 0.6177], ["C", 0.9987, 0.3367, 0.6173], ["Si", 0.1658, 0.6669, 0.5745], ["Si", 0.3335, 0.0001, 0.574], ["Si", 0.1664, 0.1674, 0.5737], ["Si", 0.3336, 0.5009, 0.5738], ["Si", 0.4998, 0.8341, 0.5739], ["Si", 0.5003, 0.3345, 0.5735], ["Si", 0.6654, 0.667, 0.5733], ["Si", 0.8332, 0.9997, 0.5738], ["Si", 0.6662, 0.1664, 0.5737], ["Si", 0.8333, 0.4998, 0.5735], ["Si", 0.9998, 0.8334, 0.5739], ["Si", 0.9998, 0.3342, 0.5737], ["C", 0.1667, 0.5, 0.5591], ["C", 0.3333, 0.8333, 0.5591], ["C", 0.1667, 1.0, 0.5591], ["C", 0.3333, 0.3333, 0.5591], ["C", 0.5, 0.6667, 0.5591], ["C", 0.5, 0.1667, 0.5591], ["C", 0.6667, 0.5, 0.5591], ["C", 0.8333, 0.8333, 0.5591], ["C", 0.6667, 1.0, 0.5591], ["C", 0.8333, 0.3333, 0.5591], ["C", 0.0, 0.6667, 0.5591], ["C", 0.0, 0.1667, 0.5591], ["Si", 0.1667, 0.5, 0.5155], ["Si", 0.3333, 0.8333, 0.5155], ["Si", 0.1667, 1.0, 0.5155], ["Si", 0.3333, 0.3333, 0.5155], ["Si", 0.5, 0.6667, 0.5155], ["Si", 0.5, 0.1667, 0.5155], ["Si", 0.6667, 0.5, 0.5155], ["Si", 0.8333, 0.8333, 0.5155], ["Si", 0.6667, 1.0, 0.5155], ["Si", 0.8333, 0.3333, 0.5155], ["Si", 0.0, 0.6667, 0.5155], ["Si", 0.0, 0.1667, 0.5155], ["C", 0.1667, 0.6667, 0.501], ["C", 0.3333, 0.0, 0.501], ["C", 0.1667, 0.1667, 0.501], ["C", 0.3333, 0.5, 0.501], ["C", 0.5, 0.8333, 0.501], ["C", 0.5, 0.3333, 0.501], ["C", 0.6667, 0.6667, 0.501], ["C", 0.8333, 0.0, 0.501], ["C", 0.6667, 0.1667, 0.501], ["C", 0.8333, 0.5, 0.501], ["C", 0.0, 0.8333, 0.501], ["C", 0.0, 0.3333, 0.501], ["Si", 0.1667, 0.6667, 0.4575], ["Si", 0.3333, 0.0, 0.4575], ["Si", 0.1667, 0.1667, 0.4575], ["Si", 0.3333, 0.5, 0.4575], ["Si", 0.5, 0.8333, 0.4575], ["Si", 0.5, 0.3333, 0.4575], ["Si", 0.6667, 0.6667, 0.4575], ["Si", 0.8333, 0.0, 0.4575], ["Si", 0.6667, 0.1667, 0.4575], ["Si", 0.8333, 0.5, 0.4575], ["Si", 0.0, 0.8333, 0.4575], ["Si", 0.0, 0.3333, 0.4575], ["C", 1.0, 0.5, 0.4431], ["C", 0.1667, 0.8333, 0.4431], ["C", 0.0, 0.0, 0.4431], ["C", 0.1667, 0.3333, 0.4431], ["C", 0.3333, 0.6667, 0.4431], ["C", 0.3333, 0.1667, 0.4431], ["C", 0.5, 0.5, 0.4431], ["C", 0.6667, 0.8333, 0.4431], ["C", 0.5, 1.0, 0.4431], ["C", 0.6667, 0.3333, 0.4431], ["C", 0.8333, 0.6667, 0.4431], ["C", 0.8333, 0.1667, 0.4431], ["Si", 1.0, 0.5, 0.3994], ["Si", 0.1667, 0.8333, 0.3994], ["Si", 0.0, 0.0, 0.3994], ["Si", 0.1667, 0.3333, 0.3994], ["Si", 0.3333, 0.6667, 0.3994], ["Si", 0.3333, 0.1667, 0.3994], ["Si", 0.5, 0.5, 0.3994], ["Si", 0.6667, 0.8333, 0.3994], ["Si", 0.5, 1.0, 0.3994], ["Si", 0.6667, 0.3333, 0.3994], ["Si", 0.8333, 0.6667, 0.3994], ["Si", 0.8333, 0.1667, 0.3994], ["C", 0.1667, 0.6667, 0.3849], ["C", 0.3333, 0.0, 0.3849], ["C", 0.1667, 0.1667, 0.3849], ["C", 0.3333, 0.5, 0.3849], ["C", 0.5, 0.8333, 0.3849], ["C", 0.5, 0.3333, 0.3849], ["C", 0.6667, 0.6667, 0.3849], ["C", 0.8333, 0.0, 0.3849], ["C", 0.6667, 0.1667, 0.3849], ["C", 0.8333, 0.5, 0.3849], ["C", 0.0, 0.8333, 0.3849], ["C", 0.0, 0.3333, 0.3849], ["H", 0.1667, 0.6667, 0.3603], ["H", 0.3333, 0.0, 0.3603], ["H", 0.1667, 0.1667, 0.3603], ["H", 0.3333, 0.5, 0.3603], ["H", 0.5, 0.8333, 0.3603], ["H", 0.5, 0.3333, 0.3603], ["H", 0.6667, 0.6667, 0.3603], ["H", 0.8333, 0.0, 0.3603], ["H", 0.6667, 0.1667, 0.3603], ["H", 0.8333, 0.5, 0.3603], ["H", 0.0, 0.8333, 0.3603], ["H", 0.0, 0.3333, 0.3603], ["Si", 0.0031, 0.4961, 0.9991], ["Si", 0.1662, 0.8295, 0.9993], ["Si", 0.0026, 0.0008, 0.999], ["Si", 0.1682, 0.3318, 0.9996], ["Si", 0.3322, 0.6631, 0.9996], ["Si", 0.3332, 0.164, 0.0009], ["Si", 0.5027, 0.4965, 0.0009], ["Si", 0.6634, 0.8255, 0.9998], ["Si", 0.504, 0.9953, 0.9993], ["Si", 0.6659, 0.3248, 0.0003], ["Si", 0.8359, 0.668, 0.0009], ["Si", 0.8328, 0.1644, 0.9989], ["C", 0.1671, 0.6641, 0.0141], ["C", 0.3353, 0.9965, 0.0132], ["C", 0.167, 0.1656, 0.0143], ["C", 0.3359, 0.4982, 0.0139], ["C", 0.4991, 0.8283, 0.0143], ["C", 0.5016, 0.3307, 0.0149], ["C", 0.668, 0.6632, 0.015], ["C", 0.8324, 0.9959, 0.0127], ["C", 0.667, 0.162, 0.0152], ["C", 0.8344, 0.4978, 0.0125], ["C", 0.0015, 0.8333, 0.0147], ["C", 0.0007, 0.3298, 0.0142], ["Si", 0.1668, 0.6662, 0.0577], ["Si", 0.3338, 0.9991, 0.0574], ["Si", 0.1661, 0.1664, 0.0579], ["Si", 0.3337, 0.4997, 0.0578], ["Si", 0.4997, 0.8326, 0.0579], ["Si", 0.5003, 0.3329, 0.0582], ["Si", 0.6669, 0.6662, 0.0584], ["Si", 0.833, 0.9993, 0.0572], ["Si", 0.6665, 0.1655, 0.0581], ["Si", 0.8337, 0.4995, 0.0574], ["Si", 0.0002, 0.8335, 0.058], ["Si", 1.0, 0.3325, 0.0576], ["C", 0.1667, 0.5, 0.0724], ["C", 0.3333, 0.8333, 0.0724], ["C", 0.1667, 1.0, 0.0724], ["C", 0.3333, 0.3333, 0.0724], ["C", 0.5, 0.6667, 0.0724], ["C", 0.5, 0.1667, 0.0724], ["C", 0.6667, 0.5, 0.0724], ["C", 0.8333, 0.8333, 0.0724], ["C", 0.6667, 1.0, 0.0724], ["C", 0.8333, 0.3333, 0.0724], ["C", 0.0, 0.6667, 0.0724], ["C", 0.0, 0.1667, 0.0724], ["Si", 0.1667, 0.5, 0.1161], ["Si", 0.3333, 0.8333, 0.1161], ["Si", 0.1667, 1.0, 0.1161], ["Si", 0.3333, 0.3333, 0.1161], ["Si", 0.5, 0.6667, 0.1161], ["Si", 0.5, 0.1667, 0.1161], ["Si", 0.6667, 0.5, 0.1161], ["Si", 0.8333, 0.8333, 0.1161], ["Si", 0.6667, 1.0, 0.1161], ["Si", 0.8333, 0.3333, 0.1161], ["Si", 0.0, 0.6667, 0.1161], ["Si", 0.0, 0.1667, 0.1161], ["C", 0.1667, 0.6667, 0.1306], ["C", 0.3333, 0.0, 0.1306], ["C", 0.1667, 0.1667, 0.1306], ["C", 0.3333, 0.5, 0.1306], ["C", 0.5, 0.8333, 0.1306], ["C", 0.5, 0.3333, 0.1306], ["C", 0.6667, 0.6667, 0.1306], ["C", 0.8333, 0.0, 0.1306], ["C", 0.6667, 0.1667, 0.1306], ["C", 0.8333, 0.5, 0.1306], ["C", 0.0, 0.8333, 0.1306], ["C", 0.0, 0.3333, 0.1306], ["Si", 0.1667, 0.6667, 0.1741], ["Si", 0.3333, 0.0, 0.1741], ["Si", 0.1667, 0.1667, 0.1741], ["Si", 0.3333, 0.5, 0.1741], ["Si", 0.5, 0.8333, 0.1741], ["Si", 0.5, 0.3333, 0.1741], ["Si", 0.6667, 0.6667, 0.1741], ["Si", 0.8333, 0.0, 0.1741], ["Si", 0.6667, 0.1667, 0.1741], ["Si", 0.8333, 0.5, 0.1741], ["Si", 0.0, 0.8333, 0.1741], ["Si", 0.0, 0.3333, 0.1741], ["C", 1.0, 0.5, 0.1885], ["C", 0.1667, 0.8333, 0.1885], ["C", 0.0, 0.0, 0.1885], ["C", 0.1667, 0.3333, 0.1885], ["C", 0.3333, 0.6667, 0.1885], ["C", 0.3333, 0.1667, 0.1885], ["C", 0.5, 0.5, 0.1885], ["C", 0.6667, 0.8333, 0.1885], ["C", 0.5, 1.0, 0.1885], ["C", 0.6667, 0.3333, 0.1885], ["C", 0.8333, 0.6667, 0.1885], ["C", 0.8333, 0.1667, 0.1885], ["Si", 1.0, 0.5, 0.2321], ["Si", 0.1667, 0.8333, 0.2321], ["Si", 0.0, 0.0, 0.2321], ["Si", 0.1667, 0.3333, 0.2321], ["Si", 0.3333, 0.6667, 0.2321], ["Si", 0.3333, 0.1667, 0.2321], ["Si", 0.5, 0.5, 0.2321], ["Si", 0.6667, 0.8333, 0.2321], ["Si", 0.5, 1.0, 0.2321], ["Si", 0.6667, 0.3333, 0.2321], ["Si", 0.8333, 0.6667, 0.2321], ["Si", 0.8333, 0.1667, 0.2321], ["C", 0.1667, 0.6667, 0.2466], ["C", 0.3333, 0.0, 0.2466], ["C", 0.1667, 0.1667, 0.2466], ["C", 0.3333, 0.5, 0.2466], ["C", 0.5, 0.8333, 0.2466], ["C", 0.5, 0.3333, 0.2466], ["C", 0.6667, 0.6667, 0.2466], ["C", 0.8333, 0.0, 0.2466], ["C", 0.6667, 0.1667, 0.2466], ["C", 0.8333, 0.5, 0.2466], ["C", 0.0, 0.8333, 0.2466], ["C", 0.0, 0.3333, 0.2466], ["H", 0.1667, 0.6667, 0.2713], ["H", 0.3333, 0.0, 0.2713], ["H", 0.1667, 0.1667, 0.2713], ["H", 0.3333, 0.5, 0.2713], ["H", 0.5, 0.8333, 0.2713], ["H", 0.5, 0.3333, 0.2713], ["H", 0.6667, 0.6667, 0.2713], ["H", 0.8333, 0.0, 0.2713], ["H", 0.6667, 0.1667, 0.2713], ["H", 0.8333, 0.5, 0.2713], ["H", 0.0, 0.8333, 0.2713], ["H", 0.0, 0.3333, 0.2713], ["O", 0.3952, 0.4232, 0.7523], ["Al", 0.7545, 0.044, 0.7588], ["O", 0.5369, 0.1701, 0.915], ["O", 0.6517, 0.2984, 0.9627], ["O", 0.312, 0.3488, 0.8225], ["O", 0.3401, 0.6837, 0.6703], ["Zr", 0.7243, 0.3052, 0.8123], ["O", 0.7425, 0.176, 0.7838], ["O", 0.9191, 0.1738, 0.736], ["O", 0.6465, 0.9951, 0.9097], ["Al", 0.14, 0.1732, 0.8172], ["O", 0.792, 0.6435, 0.6666], ["O", 0.4988, 0.5129, 0.6708], ["Zr", 0.4066, 0.2849, 0.8561], ["O", 0.3734, 0.0651, 0.8562], ["O", 0.1762, 0.3455, 0.9617], ["O", 0.8925, 0.371, 0.8503], ["O", 0.6514, 0.7402, 0.8391], ["O", 0.5079, 0.0057, 0.6716], ["Zr", 0.2853, 0.9654, 0.7624], ["Zr", 0.9777, 0.3048, 0.6994], ["O", 0.1713, 0.4848, 0.7229], ["Zr", 0.101, 0.0984, 0.8987], ["Zr", 0.5212, 0.0418, 0.8802], ["Al", 0.0469, 0.1176, 0.7473], ["O", 0.8395, 0.1693, 0.6686], ["O", 0.6225, 0.3211, 0.8571], ["Al", 0.0089, 0.841, 0.9461], ["O", 0.999, 0.8709, 0.9065], ["O", 0.7992, 0.2691, 0.9045], ["O", 0.3431, 0.1843, 0.6684], ["O", 0.6667, 0.0902, 0.8426], ["O", 0.6564, 0.8251, 0.67], ["Zr", 0.4925, 0.8027, 0.9295], ["O", 0.5846, 0.3443, 0.7912], ["O", 0.1642, 0.1209, 0.8556], ["O", 0.6162, 0.3904, 0.725], ["O", 0.3282, 0.6591, 0.9612], ["Al", 0.6539, 0.6788, 0.6905], ["O", 0.3393, 0.1776, 0.9636], ["O", 0.9363, 0.5107, 0.8043], ["O", 0.168, 0.3589, 0.669], ["O", 0.5262, 0.9874, 0.9615], ["O", 0.8606, 0.6332, 0.8587], ["Al", 0.2663, 0.9568, 0.8264], ["Al", 0.5479, 0.9404, 0.8169], ["O", 0.9732, 0.4896, 0.6713], ["Zr", 0.7933, 0.7792, 0.8731], ["O", 0.0134, 0.9966, 0.9612], ["Al", 0.5703, 0.4446, 0.7601], ["Zr", 0.5964, 0.1825, 0.7059], ["O", 0.3243, 0.2352, 0.9021], ["O", 0.3265, 0.6144, 0.9025], ["O", 0.1402, 0.7864, 0.8419], ["O", 0.6636, 0.3295, 0.669], ["Zr", 0.4867, 0.3081, 0.9348], ["O", 0.1034, 0.9661, 0.74], ["Zr", 0.185, 0.0358, 0.6943], ["Al", 0.9675, 0.68, 0.8223], ["O", 0.0178, 0.4932, 0.9616], ["Zr", 0.1422, 0.4661, 0.932], ["O", 0.4056, 0.9625, 0.8007], ["Al", 0.6717, 0.6432, 0.9407], ["Al", 0.6294, 0.7248, 0.7974], ["O", 0.139, 0.2276, 0.7788], ["Zr", 0.324, 0.4405, 0.7066], ["Zr", 0.8142, 0.5161, 0.7014], ["O", 0.0378, 0.5621, 0.9005], ["O", 0.6194, 0.0121, 0.7279], ["O", 0.6497, 0.7326, 0.9076], ["O", 0.7795, 0.689, 0.719], ["O", 0.4376, 0.6019, 0.8017], ["O", 0.3595, 0.8688, 0.9044], ["O", 0.1716, 0.8636, 0.6708], ["O", 0.6393, 0.7873, 0.9622], ["O", 0.4793, 0.4833, 0.8707], ["Zr", 0.9037, 0.7771, 0.759], ["O", 0.8911, 0.9984, 0.8736], ["O", 0.5051, 0.666, 0.7163], ["Zr", 0.8055, 0.4503, 0.8869], ["O", 0.0157, 0.0093, 0.6695], ["O", 0.6887, 0.5047, 0.9161], ["O", 0.1171, 0.7747, 0.779], ["O", 0.0563, 0.2648, 0.9014], ["Zr", 0.129, 0.6099, 0.7556], ["Zr", 0.8798, 0.1861, 0.8706], ["O", 0.8233, 0.1681, 0.9619], ["O", 0.9594, 0.6095, 0.7361], ["O", 0.3083, 0.7929, 0.7381], ["O", 0.3877, 0.0854, 0.7249], ["O", 0.8389, 0.6938, 0.9617], ["O", 0.6798, 0.6271, 0.7731], ["O", 0.2173, 0.0531, 0.8015], ["O", 0.1577, 0.4818, 0.7874], ["O", 0.8722, 0.9534, 0.7597], ["O", 0.1982, 0.5482, 0.8471], ["Al", 0.6793, 0.1534, 0.939], ["O", 0.4454, 0.8222, 0.8496], ["Zr", 0.212, 0.7049, 0.8775], ["Zr", 0.4163, 0.6011, 0.8482], ["Zr", 0.4645, 0.8228, 0.7039], ["O", 0.8089, 0.3237, 0.7169], ["O", 0.147, 0.8227, 0.962], ["O", 0.5241, 0.4973, 0.962], ["O", 0.1737, 0.219, 0.716], ["Al", 0.2904, 0.42, 0.7849], ["Al", 0.0494, 0.4281, 0.8227], ["O", 0.0164, 0.2427, 0.8314], ["O", 0.6342, 0.8913, 0.7886], ["O", 0.9004, 0.7827, 0.8058]]}, "definitions": "The barrier for holes is the channel's valence edge less the insulator's, and that for electrons is the insulator's conduction edge less the channel's. By our own rule, the glass's valence edge passes over one filled level for every 20 anions, which in oxides usually puts it 0.2 to 0.7 eV under the highest, and with nitrogen can put it further. Its conduction edge passes over up to as many empty levels that are spread over fewer than ten atoms.", "run_times": ["r²SCAN and HSE06 on the channel's crystal (8 atoms): 8 s on 16 vCPUs (Intel Xeon).", "melt, quench and vibrations of the glass with PET-MAD, 6 runs (112 atoms): 2,454 to 3,212 s each on 4 vCPUs (AMD EPYC).", "r²SCAN relaxation of the glass in the DFT code, 6 runs (112 atoms): 98 to 473 s each on 16 vCPUs (AMD EPYC, Intel Xeon).", "levels of the glass in the DFT code, once with HSE06 and twice with dielectric-dependent PBE0, 6 runs (112 atoms): 279 to 484 s each on 16 vCPUs (AMD EPYC, Intel Xeon).", "melt and quench of the insulator on the channel with PET-MAD, 10 runs (278 atoms): 1,175 to 3,281 s each on 16 vCPUs (AMD EPYC, Intel Xeon).", "r²SCAN relaxation of the stack in the DFT code, 10 runs (374 atoms): 157 to 358 s each on 16 vCPUs (AMD EPYC, Intel Xeon)."]}